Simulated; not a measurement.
{"formula": "CoBr2", "space_group": "P-3m1", "property": "relaxed structure and ground state", "method": {"name": "vdW-DF3-opt2", "program": "VASP 6.6.1", "in_general": "The crystal is relaxed with density functional theory in VASP, a plane-wave PAW code, using vdW-DF3-opt2, a nonlocal van der Waals functional, with spin. DFT starts from a learned potential's guess (PET-MAD or PET-OMat) where that lies near the starting structure, and from the starting structure too where the guess goes far. A few collinear magnetic orders are tried wherever a moment survives, and the relaxation keeps the starting symmetry unless such an order lowers it. All this is at 0 K, for perfectly ordered crystals, without zero-point energy, spin–orbit coupling or a Hubbard U. VASP gives the energies, forces and stresses, and our own optimiser moves the atoms and the cell, with the stress corrected for the finite cutoff.", "caveats": ["This functional's exchange is a GGA's, which makes a magnetic insulator's gap far too narrow, or closes it. In our test rev-vdW-DF2 gave NiCl₂ 1.0 eV, where HSE06 gave 4.2."]}, "notes": ["This functional's exchange is a GGA's, which makes a magnetic insulator's gap far too narrow, or closes it. In our test rev-vdW-DF2 gave NiCl₂ 1.0 eV, where HSE06 gave 4.2."], "values": {"volume_Å3_per_atom": 23.24, "density_g_per_cm3": 5.21, "formation_energy_eV_per_atom": -0.281, "band_gap_eV": 0.14, "least_direct_gap_eV": 0.14, "magnetic_order": "antiferromagnetic", "net_spin_moment_μB_per_formula_unit": 0.0, "largest_atomic_spin_moment_μB": 2.42}, "structure": {"cell": {"a": 3.679, "c": 5.947}, "sites": [["Co", "1a", 0, 0, 0], ["Br", "2d", "1/3", "2/3", 0.2412]], "relaxed_in": "vdW-DF3-opt2", "starting_structure": "a calculated one from the Materials Project", "before_relaxation": {"space_group": "P-3m1", "cell": {"a": 3.743, "c": 6.413}, "sites": [["Co", "1a", 0, 0, 0], ["Br", "2d", "1/3", "2/3", 0.222]]}}, "measured": ["Measured at an unlisted temperature: a = 3.728 Å and c = 6.169 Å (Wilkinson et al., Physical Review, 1959; COD 9016149). The relaxed volume is 6.1% smaller. Only the cell is compared, since that entry's coordinates are uncertain."], "notes_on_the_results": {"notes": ["Relaxed CoBr₂: space group P-3m1, 3 atoms in the primitive cell, 23.24 Å³ per atom, 5.21 g/cm³", "Neighbours: Co has 6 Br at 2.56 Å [CoBr₆ octahedron]. Br has 3 Co at 2.56 Å. The shortest Co–Co distance is 3.68 Å.", "The strongest bonds, judged by their lengths, form layers, and the shortest contact between those is Br–Br at 3.74 Å.", "Formation energy: −0.281 eV per atom, from ferromagnetic hcp Co (space group P6_3/mmc) and solid Br₂ (space group Cmce).", "Magnetism: antiferromagnetic, with no net moment. Spins are parallel out to 3.68 Å, and opposed in all of the Co–Co pairs at 5.95 Å and in none at 6.37 Å. The spins form alternating (001) layers, 5.9 Å apart. The moments within atomic spheres, whose radii are about 0.4 of each atom's shortest bond and so grow with it, are Co ±2.42, Br ±0.18 μB.", "This is the lowest state found from 24 collinear starts. On one structure close to the final one, rougher runs with fewer k-points give the states these energies in meV per Co, by the share of Co–Co pairs that are opposed: this order (none at 3.68 Å and all at 5.95 Å), −16.4; parallel, 0; 2/3 at 3.68 Å and none at 5.95 Å, +3.6; 2/3 at 3.68 Å and all at 5.95 Å, +6.6. With each relaxed and with the full k-points, this state lies 14.9 meV per Co below parallel spins.", "Band gap (vdW-DF3-opt2): 0.14 eV, direct. That is in the zone of the magnetic cell, which is twice as large as the crystal's primitive cell and folds its bands."]}, "run_times": {"this_calculation": ["VASP, vdW-DF3-opt2 single point, 32 runs (light settings): from 16 s (3 atoms, 75 k-points, spin-polarised) to 4.2 min (12 atoms, 128 k-points, spin-polarised) on 16 vCPUs, summing to 36 min.", "The learned potential PET-OMat, finite-difference Hessian to precondition DFT's relaxation, 13 runs: from 8 s (3 atoms) to 11 s (12 atoms) on 4 vCPUs, summing to 2.0 min.", "VASP, vdW-DF3-opt2 relaxation, 13 runs (spin-polarised): from 98 s (3 atoms, 450 k-points, 3 steps) to 49 min (12 atoms, 80 k-points, 10 steps) on 16 vCPUs, summing to 99 min.", "VASP, vdW-DF3-opt2 single point with band energies (6 atoms, 192 k-points, bands at 144 k-points, spin-polarised): 2.4 min on 16 vCPUs (AMD EPYC).", "Together these used 37 vCPU-hours."]}}